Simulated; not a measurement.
{"formula": "C10H16CoO10", "space_group": "P-1", "property": "band gap", "method": {"name": "HSE06, without phonons or spin–orbit coupling", "program": "dft", "known_error": "In our tests on 44 magnetic insulators of 3d metals, HSE06 missed the measured gap, mostly an edge of absorption, by 0.7 eV on average, and was usually too wide."}, "notes": ["Excitations within a partly filled d shell can absorb light far below this gap.", "Coordinates of k are in the reciprocal axes of the conventional cell.", "The remaining notes are on the crystal's structure and ground state.", "r²SCAN+U+rVV10 can choose the wrong magnetic order, or give one to a crystal that really has none."], "caution": "The crystal's structure or ground state is in some doubt; see the notes after the results.", "values": {"band_gap_eV": 4.13, "gap_type": "direct", "valence_top_at": "zone-boundary point k = (0.5, 0, −0.5)", "conduction_bottom_at": "zone-boundary point k = (0.5, 0, −0.5)", "least_direct_gap_eV": 4.13, "sizes_of_the_largest_moments_within_atomic_spheres_μB": {"Co": 2.64}}, "structure": {"cell": {"a": 4.816, "b": 5.573, "c": 11.721, "alpha": 93.82, "beta": 93.57, "gamma": 95.48}, "sites": [["Co", "1a", 0, 0, 0], ["H", "2i", 0.0329, 0.7011, 0.6459], ["H", "2i", 0.1594, 0.6915, 0.842], ["H", "2i", 0.2137, 0.366, 0.9232], ["H", "2i", 0.2794, 0.7268, 0.3897], ["H", "2i", 0.3344, 0.3673, 0.5108], ["H", "2i", 0.3951, 0.916, 0.849], ["H", "2i", 0.4528, 0.2943, 0.0132], ["H", "2i", 0.4963, 0.5691, 0.2988], ["C", "2i", 0.018, 0.8324, 0.5819], ["C", "2i", 0.1903, 0.2054, 0.5066], ["C", "2i", 0.1875, 0.7521, 0.2109], ["C", "2i", 0.2096, 0.0376, 0.5893], ["C", "2i", 0.3945, 0.7362, 0.3122], ["O", "2i", 0.0301, 0.3926, 0.7954], ["O", "2i", 0.2628, 0.8206, 0.8926], ["O", "2i", 0.2489, 0.9081, 0.1408], ["O", "2i", 0.2556, 0.3192, 1.0019], ["O", "2i", 0.4059, 0.0589, 0.6792]], "relaxed_in": "r²SCAN+U+rVV10 (U = 2.3 eV on Co)", "starting_structure": "a measured one from the Crystallography Open Database"}, "ground_state": {"method": "r²SCAN+U+rVV10", "program": "dft", "energy_above_hull_meV_per_atom": 147, "band_gap_eV": 3.17, "magnetic_order": "ferromagnetic", "kind_of_order_is_decided_in_this_method": false}, "notes_on_the_results": {"notes": ["Both edges belong to the minority spin.", "The remaining notes are on the crystal's structure and ground state.", "Its volume ends 6% smaller than in the measured structure from which it began. The calculation leaves out thermal and zero-point expansion.", "The lowest calculated mixture of competing phases rests on the fitted energy of Co, with which that metal's compounds are usually off by 0.1 eV for each of its atoms, and seldom by over 0.3. Alloys and other metal-rich compounds of Co are left out in r²SCAN+U+rVV10, and one of them might lower the mixture.", "The magnetic order is undecided, since the lowest states are too close to rank with confidence."]}, "run_times": {"this_property": ["HSE06 single point with band energies (37 atoms, 18 k-points, bands at 6 k-points, spin-polarised): 66 s on 16 vCPUs (AMD EPYC)."]}}